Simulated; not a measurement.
{"formula": "Sr2YVO6", "space_group": "C2/m", "property": "band gap under pressure", "method": {"name": "r²SCAN, from cells of slightly less and more volume with the shape and atoms relaxed, at 0 K", "program": "dft", "known_error": "In our tests of r²SCAN on nine mostly stiff crystals without moments, the gap's dE/d ln V was on average 1.0 eV from the measured one and its dE/dP 7 meV per GPa, though a soft crystal's error per GPa can be many times that."}, "notes": ["The remaining notes are on the crystal's structure and ground state.", "The gap in r²SCAN is typically 20 to 30% too narrow, by our tests."], "structure": {"cell": {"a": 9.828, "b": 5.697, "c": 5.76, "beta": 125.08}, "sites": [["Sr", "4i", 0.2473, 0, 0.7393], ["Y", "2a", 0, 0, 0], ["V", "2d", 0, 0.5, 0.5], ["O", "4i", 0.2721, 0, 0.201], ["O", "8j", 0.039, 0.2677, 0.3118]], "relaxed_in": "r²SCAN", "starting_structure": "a calculated one from the Alexandria database"}, "values": {"gap_slope_with_pressure_meV_per_GPa": 15.1, "gap_slope_with_log_volume_eV": -2.31, "least_direct_gap_slope_with_log_volume_eV": -2.31, "hydrostatic_bulk_modulus_GPa": 153}, "ground_state": {"method": "r²SCAN", "program": "dft", "energy_above_hull_meV_per_atom": 117, "band_gap_eV": 1.93, "magnetic_order": "none"}, "notes_on_the_results": {"notes": ["With 2% less and more volume (steps of 0.02 in ln V), and the shape and atoms relaxed, the pressure changes by +3.20 and −2.93 GPa, which is a bulk modulus of 153 GPa. Each 1% of volume changes a by 0.34%, b by 0.37% and c by 0.27%, and the angles too.", "The r²SCAN gap changes by +46 meV when squeezed and by −46 meV when stretched, so dE/d ln V is −2.31 eV and dE/dP is 15.1 meV per GPa.", "The gap stays direct, so the least direct gap has nearly the same slope."]}, "run_times": {"this_property": ["r²SCAN relaxation in a fixed cell, 7 runs (10 atoms, 300 k-points): from 8 s (1 step) to 19 s (4 steps) on 16 vCPUs (AMD EPYC), summing to 92 s.", "r²SCAN single point with band energies, 3 runs (10 atoms, 4×4×4 k-mesh, bands at 73 k-points): 12 s each on 4 vCPUs (Intel Xeon), summing to 36 s.", "Together these used 27 vCPU-minutes."]}}